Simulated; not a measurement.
{"formula": "Mg8Rh2Pd", "space_group": "C2/m", "property": "surface energy and work function", "of": {"face": "(1 1 2)", "termination": "Mg, with Mg6Rh2Pd at 0.18 Å beneath it as cut"}, "method": {"name": "r²SCAN on a slab", "program": "dft", "known_error": "In our r²SCAN tests, work functions were 0.2 eV too low on average and up to 0.7 (37 faces of 16 crystals), and five elements' mean surface energies within 21% of measurement; compounds' are untested."}, "notes": ["The surface stress is rough: in our test on one face of a metal, it went from 0.8 to 1.9 N/m with the mesh and the thickness.", "The slab is bare and stoichiometric. A learned potential (PET-OMat) chose its cut and starting positions, from which r²SCAN relaxed it, with its middle held. A reconstruction may have been missed, and no other thickness was tried."], "values": {"surface_energy_J_per_m2": 1.04, "work_function_eV": 3.92, "tensile_surface_stress_averaged_over_directions_N_per_m": 0.9, "outer_atoms_move_out_from_slab_middle_A": {"Mg": -0.18}}, "structure": {"cell": {"a": 13.941, "b": 4.493, "c": 6.922, "beta": 116.86}, "sites": [["Mg", "4i", 0.1179, 0, 0.4491], ["Mg", "4i", 0.1755, 0, 0.9174], ["Mg", "4i", 0.3474, 0, 0.7876], ["Mg", "4i", 0.4621, 0, 0.2724], ["Rh", "4i", 0.2883, 0, 0.3495], ["Pd", "2a", 0, 0, 0]], "relaxed_in": "r²SCAN", "starting_structure": "a calculated one from the Alexandria database", "slab": {"atoms": 55, "thickness_A": 11.6, "surface_cell": {"a": 7.32, "b": 11.34, "gamma": 88.9}}}, "ground_state": {"method": "r²SCAN", "program": "dft", "energy_above_hull_meV_per_atom": 24, "magnetic_order": "none"}, "notes_on_the_results": {"notes": ["The cut breaks 19.3 Mg–Mg (2.83 to 3.15 Å), 12.0 Mg–Rh (2.66 to 3.09 Å) and 7.2 Mg–Pd (2.78 to 3.13 Å) bonds per nm², for the two new faces together."]}, "run_times": {"this_property": ["The learned potential PET-OMat, first guess at the structure, which DFT may not use (11 atoms): 14 s on 4 vCPUs (AMD EPYC).", "The learned potential PET-OMat, screening and relaxations of candidate slabs, 4 runs (at most 112 atoms): from 36 s (1 face) to 5.8 min (20 faces) on 16 vCPUs (Intel Xeon), summing to 8.6 min.", "r²SCAN relaxation in a fixed cell, 3 runs (cell with vacuum): from 77 s (55 atoms, 18 k-points, 5 steps) to 85 s (55 atoms, 20 k-points, 4 steps) on 16 vCPUs (Intel Xeon), summing to 4.1 min.", "r²SCAN single point, 6 runs: from 47 s (11 atoms, 1,120 k-points) to 2.2 min (33 atoms, 64 k-points, cell with vacuum) on 16 vCPUs (Intel Xeon), summing to 8.1 min.", "Together these used 5.5 vCPU-hours.", "These runs were for 3 cuts of its faces together."]}}